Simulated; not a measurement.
{"formula": "TbMnO3", "space_group": "Pnma", "property": "the optical frequencies, with the atoms that move in each", "method": {"name": "lattice dynamics at Γ, starting from the crystal as relaxed in HSE06+D3", "program": "our DFT code", "run_in": "HSE06+D3", "as_run": ["Our DFT code calculated the vibrations at Γ by perturbation theory in HSE06+D3, for the relaxed crystal, in its magnetic order. The force constants come from a coarser k-mesh than usual, on which soft polar vibrations come out too soft."], "in_general": "The harmonic frequencies at the zone centre of the primitive cell are calculated in the ground state's own method and magnetic order, for a metal or an insulator. They leave out the longitudinal shift, anharmonicity and the rest of the zone, so they can't show that a crystal is stable. Against 15 or more crystals' measurements, r²SCAN's and HSE06's highest frequency was typically 2 or 3% off, more if soft. Our DFT code gives the force constants, or VASP the forces on displaced atoms, from which our own scripts take them. The scripts impose the crystal's symmetry and the acoustic sum rule, and find the modes.", "caveats": ["Our PAW files hold the 4f electrons of Tb in the core, as those of a trivalent ion, so its 4f moments and levels are left out unless a method treats that shell by name."]}, "notes": ["Our DFT code calculated the vibrations at Γ by perturbation theory in HSE06+D3, for the relaxed crystal, in its magnetic order. The force constants come from a coarser k-mesh than usual, on which soft polar vibrations come out too soft."], "values": {"lowest_optical_vibration_at_Γ_in_cm⁻¹": 89, "highest_vibration_at_Γ_without_the_longitudinal_shift_in_cm⁻¹": 694}, "structure": {"cell": {"a": 5.817, "b": 7.302, "c": 5.237}, "sites": [["Tb", "4c", 0.0845, 0.25, 0.4816], ["Mn", "4a", 0, 0, 0], ["O", "4c", 0.4662, 0.25, 0.6092], ["O", "8d", 0.1723, 0.5526, 0.7037]], "relaxed_in": "HSE06+D3", "starting_structure": "a measured one from the Crystallography Open Database"}, "notes_on_the_results": {"notes": ["Optical vibrations at Γ in cm⁻¹, each with the element that has the largest share of its kinetic energy: 89 (84% Tb), 101 (77% Tb), 118 (97% Tb), 118 (98% Tb), 121 (75% Tb), 143 (98% Tb), 146 (95% Tb), 167 (94% Tb), 173 (99% Tb), 173 (45% Mn), 176 (57% Mn), 190 (70% Mn), 190 (36% Mn), 205 (78% Mn), 211 (56% Mn), 233 (69% Mn), 269 (47% Mn), 270 (65% Mn), 289 (63% Mn), 289 (98% O), 292 (96% O), 292 (46% O), 319 (56% O), 321 (99% O), 327 (99% O), 336 (94% O), 338 (88% O), 338 (69% O), 341 (98% O), 343 (99% O), 348 (58% O), 364 (97% O), 371 (51% O), 391 (75% O), 397 (98% O), 407 (87% O), 409 (100% O), 419 (75% Mn), 474 (100% O), 486 (87% O), 488 (99% O), 503 (100% O), 517 (100% O), 520 (95% O), 533 (100% O), 538 (68% O), 540 (98% O), 553 (100% O), 557 (75% O), 561 (69% O), 592 (74% O), 595 (76% O), 605 (87% O), 613 (88% O), 646 (100% O), 688 (98% O), 694 (100% O). In a polar crystal these are the transverse frequencies.", "Each element's frequency in cm⁻¹, if one of its atoms moved in every primitive cell, all in step, with the other atoms held, as a root mean square over sites and directions: Tb 154, Mn 329 and O 457. The root mean square of all the frequencies at Γ, with the three acoustic ones as zero, is 390 cm⁻¹."]}, "run_times": {"this_calculation": ["Our DFT code, HSE06+D3 DFPT Γ-point phonons with their ground state (20 atoms, 24 k-points, spin-polarised): 54 min on 32 vCPUs (AMD EPYC)."]}}